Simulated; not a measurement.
{"formula": "HgTe", "space_group": "F-43m", "property": "a calculation that gave no result", "of": {"calculation": "the study of a defect", "settings": {"put": "vacancy", "on": "Hg", "light": true}}, "method": {"name": "the study of a defect, for the crystal as relaxed in r²SCAN+rVV10", "program": "dft"}, "caution": "The crystal's structure or ground state is in some doubt; see the notes after the results.", "structure": {"cell": {"a": 6.526}, "sites": [["Hg", "4a", 0, 0, 0], ["Te", "4c", 0.25, 0.25, 0.25]], "relaxed_in": "r²SCAN+rVV10", "starting_structure": "a measured one from the Crystallography Open Database"}, "ground_state": {"method": "r²SCAN+rVV10", "program": "dft", "energy_above_hull_meV_per_atom": 0, "magnetic_order": "none"}, "notes_on_the_results": {"notes": ["The crystal has no gap in HSE06, so its defects have no levels.", "The remaining notes are on the crystal's structure and ground state.", "The ground state's bands, in r²SCAN+rVV10, touch or overlap only slightly, and that functional can close a real gap."]}, "run_times": {"this_calculation": ["r²SCAN single point, 2 runs (2 atoms): 4 s (5×5×5 k-mesh) and 7 s (15×15×15 k-mesh) on 4 vCPUs (AMD EPYC).", "r²SCAN single point with band energies, 3 runs (2 atoms, 9×9×9 k-mesh): from 5 s (bands at 2 k-points) to 8 s (bands at 332 k-points) on 4 vCPUs (AMD EPYC), summing to 21 s.", "HSE06 single point (2 atoms, 6×6×6 k-mesh): 6 s on 16 vCPUs (AMD EPYC).", "Together these used 3.7 vCPU-minutes."]}}